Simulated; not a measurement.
{"material": "amorphous Al₀.₇Sc₀.₃O₁.₅ on GaN", "family": "amorphous insulators on GaN and silicon carbide", "design": {"channel": "GaN", "host": "Al", "guest": "Sc", "share": 0.3, "nitrogen": 0}, "what": "one periodic stack of amorphous Al₀.₇Sc₀.₃O₁.₅ and GaN(0001), with two interfaces", "formula": "Al35Ga120Sc15H18N120O84", "method": "Quenched from the melt with the learned potential PET-MAD, and partly relaxed in r²SCAN with the channel's inner planes held. The barriers use this stack's line-up, HSE06 edges for the channel, and dielectric-dependent PBE0 edges for the vibrating glass. The channel is two mirrored halves, whose backs are capped with hydrogen and face each other across a gap.", "check_against_measurements": {"summary": "Barriers for holes were compared with 18 photoemission values from three groups, mostly of simple oxides on GaN. A change of insulator within one group's values was 0.63 eV off, against 1.03 eV for predicting no change, but among the metal oxides alone it was hardly better than predicting no change. Barriers for electrons failed the same check (1.6 eV off, no better than no change), and oxynitrides, the interface's own dipole and the other properties are unchecked.", "properties": {"barrier for holes": {"bar": "missed, with an error in a change of 0.63 eV, where 0.5 was allowed and predicting no change gives 1.03", "least_change_taken_as_resolved": "0.65 eV"}}, "failed": {"barrier for electrons": "an error in a change of 1.63 eV, against a bar of 0.50 and 1.60 for predicting no change"}}, "known_limit": "Against 12 measured cases on GaN and SiC, ten of this method's conduction edges were within about 0.8 eV, as often high as low. MgO's was about 3 eV too low, and that of an oxide of Al and Ti 1.5 eV too high. So a change in the barrier for electrons between insulators was no better than predicting none.", "caveats": ["By our own rule, a cell is partly crystallised if its cations' strongest Bragg peak is over half a perfect crystal's. Glassy ones have 0.15 to 0.4 of it, and some lie between.", "The hybrid's gaps of these glasses can miss those of real films by about 2 eV either way. Silica's is 9.9 eV against a measured 8.9 (Afanas'ev and Stesmans, 2000), and MgO's barriers on GaN are 2.3 eV for holes and 0.1 for electrons, against a measured 1.2 and 2.8 (Supardan and colleagues, 2019)."], "against_photoemission": "This very pair wasn't compared. In the check's Al₂O₃ on GaN, the insulator's conduction edge over the channel's valence edge is 0.13 eV above the median of 3 series of measurements (whose values span 0.8 eV), and the barrier for holes is within 0.1 eV of the median of 2 series of measurements (whose values span 0.8 eV). This design may miss by another amount.", "quench_ps": 13.8, "partly_crystallised": false, "strongest_bragg_peak_of_the_cations": 0.209, "barriers_ev": {"electrons": 2.427, "holes": 1.199}, "r2scan_gap_at_one_k_point_ev": 2.08, "largest_force_left_ev_angstrom": 0.094, "structure_from_learned_potential": {"lattice_angstrom": [[9.567, 5.524, 0.0], [-9.567, 5.524, 0.0], [0.0, 0.0, 45.828]], "sites_fractional": [["Ga", 0.0061, 0.5043, 0.6131], ["Ga", 0.1623, 0.8344, 0.6106], ["Ga", 0.9937, 0.0059, 0.6113], ["Ga", 0.1682, 0.3369, 0.6125], ["Ga", 0.3363, 0.6776, 0.6097], ["Ga", 0.328, 0.1673, 0.6139], ["Ga", 0.4965, 0.5049, 0.6113], ["Ga", 0.6667, 0.8405, 0.6099], ["Ga", 0.4979, 0.0042, 0.6119], ["Ga", 0.6595, 0.3359, 0.6119], ["Ga", 0.8278, 0.6626, 0.6103], ["Ga", 0.8344, 0.1767, 0.614], ["N", 0.166, 0.67, 0.5968], ["N", 0.3306, 0.002, 0.5985], ["N", 0.1643, 0.168, 0.5987], ["N", 0.3322, 0.5067, 0.5983], ["N", 0.502, 0.842, 0.5965], ["N", 0.4928, 0.3358, 0.5979], ["N", 0.6643, 0.6703, 0.5978], ["N", 0.8316, 0.0098, 0.5976], ["N", 0.6655, 0.1717, 0.5992], ["N", 0.8342, 0.4978, 0.5988], ["N", 0.9937, 0.8361, 0.5985], ["N", 0.0021, 0.3369, 0.5985], ["Ga", 0.1661, 0.6665, 0.5549], ["Ga", 0.3333, 0.0005, 0.5557], ["Ga", 0.167, 0.1669, 0.5558], ["Ga", 0.333, 0.5005, 0.5554], ["Ga", 0.5002, 0.8348, 0.5546], ["Ga", 0.4986, 0.3331, 0.5555], ["Ga", 0.6661, 0.6669, 0.5551], ["Ga", 0.8335, 0.0021, 0.5553], ["Ga", 0.6671, 0.1672, 0.556], ["Ga", 0.8339, 0.499, 0.5557], ["Ga", 0.9993, 0.8339, 0.5555], ["Ga", 0.0002, 0.3336, 0.556], ["N", 0.0, 0.5, 0.5416], ["N", 0.1667, 0.8333, 0.5416], ["N", 0.0, 0.0, 0.5416], ["N", 0.1667, 0.3333, 0.5416], ["N", 0.3333, 0.6667, 0.5416], ["N", 0.3333, 0.1667, 0.5416], ["N", 0.5, 0.5, 0.5416], ["N", 0.6667, 0.8333, 0.5416], ["N", 0.5, 0.0, 0.5416], ["N", 0.6667, 0.3333, 0.5416], ["N", 0.8333, 0.6667, 0.5416], ["N", 0.8333, 0.1667, 0.5416], ["Ga", 0.0, 0.5, 0.4989], ["Ga", 0.1667, 0.8333, 0.4989], ["Ga", 0.0, 0.0, 0.4989], ["Ga", 0.1667, 0.3333, 0.4989], ["Ga", 0.3333, 0.6667, 0.4989], ["Ga", 0.3333, 0.1667, 0.4989], ["Ga", 0.5, 0.5, 0.4989], ["Ga", 0.6667, 0.8333, 0.4989], ["Ga", 0.5, 0.0, 0.4989], ["Ga", 0.6667, 0.3333, 0.4989], ["Ga", 0.8333, 0.6667, 0.4989], ["Ga", 0.8333, 0.1667, 0.4989], ["N", 0.1667, 0.6667, 0.4849], ["N", 0.3333, 1.0, 0.4849], ["N", 0.1667, 0.1667, 0.4849], ["N", 0.3333, 0.5, 0.4849], ["N", 0.5, 0.8333, 0.4849], ["N", 0.5, 0.3333, 0.4849], ["N", 0.6667, 0.6667, 0.4849], ["N", 0.8333, 1.0, 0.4849], ["N", 0.6667, 0.1667, 0.4849], ["N", 0.8333, 0.5, 0.4849], ["N", 0.0, 0.8333, 0.4849], ["N", 1.0, 0.3333, 0.4849], ["Ga", 0.1667, 0.6667, 0.4422], ["Ga", 0.3333, 1.0, 0.4422], ["Ga", 0.1667, 0.1667, 0.4422], ["Ga", 0.3333, 0.5, 0.4422], ["Ga", 0.5, 0.8333, 0.4422], ["Ga", 0.5, 0.3333, 0.4422], ["Ga", 0.6667, 0.6667, 0.4422], ["Ga", 0.8333, 1.0, 0.4422], ["Ga", 0.6667, 0.1667, 0.4422], ["Ga", 0.8333, 0.5, 0.4422], ["Ga", 0.0, 0.8333, 0.4422], ["Ga", 1.0, 0.3333, 0.4422], ["N", 0.0, 0.5, 0.4283], ["N", 0.1667, 0.8333, 0.4283], ["N", 0.0, 0.0, 0.4283], ["N", 0.1667, 0.3333, 0.4283], ["N", 0.3333, 0.6667, 0.4283], ["N", 0.3333, 0.1667, 0.4283], ["N", 0.5, 0.5, 0.4283], ["N", 0.6667, 0.8333, 0.4283], ["N", 0.5, 0.0, 0.4283], ["N", 0.6667, 0.3333, 0.4283], ["N", 0.8333, 0.6667, 0.4283], ["N", 0.8333, 0.1667, 0.4283], ["Ga", 0.0, 0.5, 0.3855], ["Ga", 0.1667, 0.8333, 0.3855], ["Ga", 0.0, 0.0, 0.3855], ["Ga", 0.1667, 0.3333, 0.3855], ["Ga", 0.3333, 0.6667, 0.3855], ["Ga", 0.3333, 0.1667, 0.3855], ["Ga", 0.5, 0.5, 0.3855], ["Ga", 0.6667, 0.8333, 0.3855], ["Ga", 0.5, 0.0, 0.3855], ["Ga", 0.6667, 0.3333, 0.3855], ["Ga", 0.8333, 0.6667, 0.3855], ["Ga", 0.8333, 0.1667, 0.3855], ["N", 0.1667, 0.6667, 0.3716], ["N", 0.3333, 1.0, 0.3716], ["N", 0.1667, 0.1667, 0.3716], ["N", 0.3333, 0.5, 0.3716], ["N", 0.5, 0.8333, 0.3716], ["N", 0.5, 0.3333, 0.3716], ["N", 0.6667, 0.6667, 0.3716], ["N", 0.8333, 1.0, 0.3716], ["N", 0.6667, 0.1667, 0.3716], ["N", 0.8333, 0.5, 0.3716], ["N", 0.0, 0.8333, 0.3716], ["N", 1.0, 0.3333, 0.3716], ["H", 0.3333, 1.0, 0.3493], ["H", 0.1667, 0.1667, 0.3493], ["H", 0.3333, 0.5, 0.3493], ["H", 0.5, 0.8333, 0.3493], ["H", 0.6667, 0.6667, 0.3493], ["H", 0.6667, 0.1667, 0.3493], ["H", 0.8333, 0.5, 0.3493], ["H", 0.0, 0.8333, 0.3493], ["H", 1.0, 0.3333, 0.3493], ["Ga", 0.0064, 0.5029, 0.9973], ["Ga", 0.1713, 0.8322, 0.999], ["Ga", 0.0007, 0.9966, 0.0019], ["Ga", 0.17, 0.3299, 0.9982], ["Ga", 0.3391, 0.667, 0.9978], ["Ga", 0.3381, 0.1614, 0.9993], ["Ga", 0.5013, 0.4947, 0.9982], ["Ga", 0.6716, 0.8298, 0.0031], ["Ga", 0.5089, 0.9979, 0.0007], ["Ga", 0.668, 0.3301, 0.002], ["Ga", 0.839, 0.6661, 0.9993], ["Ga", 0.8424, 0.1691, 0.003], ["N", 0.1713, 0.6663, 0.0129], ["N", 0.3397, 0.9966, 0.0132], ["N", 0.1714, 0.1637, 0.0131], ["N", 0.3352, 0.4974, 0.0123], ["N", 0.5049, 0.8315, 0.0149], ["N", 0.5003, 0.3282, 0.0146], ["N", 0.6699, 0.6603, 0.0138], ["N", 0.8367, 0.9996, 0.0156], ["N", 0.6713, 0.1656, 0.0153], ["N", 0.8376, 0.4989, 0.0126], ["N", 0.0041, 0.8316, 0.0144], ["N", 0.0094, 0.3395, 0.0139], ["Ga", 0.1675, 0.6664, 0.0557], ["Ga", 0.334, 0.9995, 0.0562], ["Ga", 0.1679, 0.1671, 0.0562], ["Ga", 0.3336, 0.4999, 0.0554], ["Ga", 0.4998, 0.8327, 0.057], ["Ga", 0.4996, 0.3328, 0.0567], ["Ga", 0.6668, 0.6646, 0.0565], ["Ga", 0.8337, 0.0, 0.0577], ["Ga", 0.6667, 0.1662, 0.0573], ["Ga", 0.8347, 0.5003, 0.0561], ["Ga", 0.0007, 0.8328, 0.0567], ["Ga", 0.0025, 0.3357, 0.0564], ["N", 0.0, 0.5, 0.0706], ["N", 0.1667, 0.8333, 0.0706], ["N", 0.0, 0.0, 0.0706], ["N", 0.1667, 0.3333, 0.0706], ["N", 0.3333, 0.6667, 0.0706], ["N", 0.3333, 0.1667, 0.0706], ["N", 0.5, 0.5, 0.0706], ["N", 0.6667, 0.8333, 0.0706], ["N", 0.5, 0.0, 0.0706], ["N", 0.6667, 0.3333, 0.0706], ["N", 0.8333, 0.6667, 0.0706], ["N", 0.8333, 0.1667, 0.0706], ["Ga", 0.0, 0.5, 0.1133], ["Ga", 0.1667, 0.8333, 0.1133], ["Ga", 0.0, 0.0, 0.1133], ["Ga", 0.1667, 0.3333, 0.1133], ["Ga", 0.3333, 0.6667, 0.1133], ["Ga", 0.3333, 0.1667, 0.1133], ["Ga", 0.5, 0.5, 0.1133], ["Ga", 0.6667, 0.8333, 0.1133], ["Ga", 0.5, 0.0, 0.1133], ["Ga", 0.6667, 0.3333, 0.1133], ["Ga", 0.8333, 0.6667, 0.1133], ["Ga", 0.8333, 0.1667, 0.1133], ["N", 0.1667, 0.6667, 0.1273], ["N", 0.3333, 1.0, 0.1273], ["N", 0.1667, 0.1667, 0.1273], ["N", 0.3333, 0.5, 0.1273], ["N", 0.5, 0.8333, 0.1273], ["N", 0.5, 0.3333, 0.1273], ["N", 0.6667, 0.6667, 0.1273], ["N", 0.8333, 1.0, 0.1273], ["N", 0.6667, 0.1667, 0.1273], ["N", 0.8333, 0.5, 0.1273], ["N", 0.0, 0.8333, 0.1273], ["N", 1.0, 0.3333, 0.1273], ["Ga", 0.1667, 0.6667, 0.17], ["Ga", 0.3333, 1.0, 0.17], ["Ga", 0.1667, 0.1667, 0.17], ["Ga", 0.3333, 0.5, 0.17], ["Ga", 0.5, 0.8333, 0.17], ["Ga", 0.5, 0.3333, 0.17], ["Ga", 0.6667, 0.6667, 0.17], ["Ga", 0.8333, 1.0, 0.17], ["Ga", 0.6667, 0.1667, 0.17], ["Ga", 0.8333, 0.5, 0.17], ["Ga", 0.0, 0.8333, 0.17], ["Ga", 1.0, 0.3333, 0.17], ["N", 0.0, 0.5, 0.184], ["N", 0.1667, 0.8333, 0.184], ["N", 0.0, 0.0, 0.184], ["N", 0.1667, 0.3333, 0.184], ["N", 0.3333, 0.6667, 0.184], ["N", 0.3333, 0.1667, 0.184], ["N", 0.5, 0.5, 0.184], ["N", 0.6667, 0.8333, 0.184], ["N", 0.5, 0.0, 0.184], ["N", 0.6667, 0.3333, 0.184], ["N", 0.8333, 0.6667, 0.184], ["N", 0.8333, 0.1667, 0.184], ["Ga", 0.0, 0.5, 0.2267], ["Ga", 0.1667, 0.8333, 0.2267], ["Ga", 0.0, 0.0, 0.2267], ["Ga", 0.1667, 0.3333, 0.2267], ["Ga", 0.3333, 0.6667, 0.2267], ["Ga", 0.3333, 0.1667, 0.2267], ["Ga", 0.5, 0.5, 0.2267], ["Ga", 0.6667, 0.8333, 0.2267], ["Ga", 0.5, 0.0, 0.2267], ["Ga", 0.6667, 0.3333, 0.2267], ["Ga", 0.8333, 0.6667, 0.2267], ["Ga", 0.8333, 0.1667, 0.2267], ["N", 0.1667, 0.6667, 0.2407], ["N", 0.3333, 1.0, 0.2407], ["N", 0.1667, 0.1667, 0.2407], ["N", 0.3333, 0.5, 0.2407], ["N", 0.5, 0.8333, 0.2407], ["N", 0.5, 0.3333, 0.2407], ["N", 0.6667, 0.6667, 0.2407], ["N", 0.8333, 1.0, 0.2407], ["N", 0.6667, 0.1667, 0.2407], ["N", 0.8333, 0.5, 0.2407], ["N", 0.0, 0.8333, 0.2407], ["N", 1.0, 0.3333, 0.2407], ["H", 0.3333, 1.0, 0.2629], ["H", 0.1667, 0.1667, 0.2629], ["H", 0.3333, 0.5, 0.2629], ["H", 0.5, 0.8333, 0.2629], ["H", 0.6667, 0.6667, 0.2629], ["H", 0.6667, 0.1667, 0.2629], ["H", 0.8333, 0.5, 0.2629], ["H", 0.0, 0.8333, 0.2629], ["H", 1.0, 0.3333, 0.2629], ["O", 0.009, 0.0521, 0.7916], ["Al", 0.5358, 0.8342, 0.9474], ["Al", 0.8563, 0.4321, 0.8004], ["O", 0.0511, 0.201, 0.7036], ["O", 0.8226, 0.8303, 0.908], ["O", 0.3741, 0.3376, 0.6986], ["O", 0.6593, 0.872, 0.6493], ["O", 0.3782, 0.7014, 0.9596], ["O", 0.1934, 0.3393, 0.6523], ["O", 0.104, 0.7987, 0.9076], ["O", 0.4936, 0.7923, 0.7027], ["O", 0.9374, 0.0004, 0.8513], ["O", 0.283, 0.5324, 0.8506], ["O", 0.0936, 0.6255, 0.8542], ["O", 0.777, 0.2578, 0.9161], ["O", 0.9328, 0.8405, 0.7589], ["Sc", 0.0219, 0.9297, 0.8846], ["O", 0.7544, 0.3849, 0.8648], ["O", 0.5657, 0.3561, 0.9089], ["Al", 0.7613, 0.2029, 0.6867], ["Sc", 0.4974, 0.9164, 0.8799], ["O", 0.9564, 0.9869, 0.6516], ["O", 0.7237, 0.5618, 0.7598], ["Al", 0.1899, 0.7559, 0.8807], ["O", 0.142, 0.4241, 0.9001], ["Al", 0.9996, 0.6702, 0.9376], ["Al", 0.4761, 0.1562, 0.6702], ["O", 0.1565, 0.1093, 0.7425], ["O", 0.0117, 0.5247, 0.9561], ["O", 0.7184, 0.0296, 0.6945], ["O", 0.1236, 0.7922, 0.6497], ["Al", 0.0183, 0.1552, 0.7422], ["O", 0.6651, 0.519, 0.7049], ["Al", 0.7098, 0.6051, 0.7979], ["O", 0.4254, 0.3422, 0.8577], ["O", 0.885, 0.222, 0.852], ["Al", 0.2235, 0.8942, 0.7145], ["Al", 0.5071, 0.1481, 0.7299], ["O", 0.2985, 0.8997, 0.8562], ["O", 0.064, 0.5211, 0.652], ["Al", 0.8057, 0.958, 0.6743], ["O", 0.3253, 0.1459, 0.6537], ["O", 0.5596, 0.0019, 0.96], ["O", 0.565, 0.1038, 0.8596], ["Al", 0.1815, 0.5783, 0.8259], ["O", 0.969, 0.9871, 0.9616], ["Sc", 0.3413, 0.4181, 0.8269], ["O", 0.6147, 0.3347, 0.6515], ["Al", 0.2553, 0.7619, 0.7677], ["O", 0.7777, 0.7814, 0.8096], ["Sc", 0.0499, 0.3656, 0.6815], ["O", 0.9842, 0.1603, 0.9112], ["Al", 0.6479, 0.7504, 0.8902], ["O", 0.4988, 0.4553, 0.96], ["O", 0.3563, 0.7345, 0.6488], ["O", 0.8139, 0.5488, 0.8161], ["O", 0.6625, 0.7852, 0.7599], ["Al", 0.1058, 0.9693, 0.7691], ["O", 0.172, 0.9744, 0.8059], ["Al", 0.7454, 0.3867, 0.9031], ["O", 0.8029, 0.6336, 0.6506], ["O", 0.2095, 0.8834, 0.7528], ["Al", 0.0761, 0.1318, 0.9388], ["O", 0.5242, 0.5278, 0.8028], ["Al", 0.5028, 0.3136, 0.9464], ["Al", 0.6929, 0.1716, 0.9484], ["O", 0.1552, 0.055, 0.9187], ["O", 0.6414, 0.2924, 0.9614], ["O", 0.6795, 0.8199, 0.9624], ["Al", 0.0949, 0.0659, 0.8272], ["Sc", 0.9296, 0.2013, 0.8073], ["O", 0.014, 0.8021, 0.851], ["Al", 0.8309, 0.9178, 0.7793], ["O", 0.1625, 0.8372, 0.9589], ["O", 0.2073, 0.7378, 0.8046], ["O", 0.1751, 0.6001, 0.7465], ["O", 0.0238, 0.4487, 0.808], ["Al", 0.5145, 0.8668, 0.6683], ["O", 0.5051, 0.0192, 0.6538], ["Al", 0.254, 0.9821, 0.9337], ["Sc", 0.9622, 0.8193, 0.6686], ["Sc", 0.1961, 0.1383, 0.6979], ["O", 0.6951, 0.6176, 0.8717], ["O", 0.1927, 0.0763, 0.8602], ["O", 0.8686, 0.6985, 0.9583], ["Sc", 0.7597, 0.4202, 0.7339], ["O", 0.628, 0.8386, 0.8588], ["Sc", 0.9997, 0.3428, 0.9339], ["Al", 0.5379, 0.467, 0.8828], ["O", 0.8856, 0.3571, 0.7044], ["Al", 0.83, 0.8303, 0.946], ["O", 0.8434, 0.0247, 0.7467], ["O", 0.901, 0.4505, 0.7628], ["Al", 0.768, 0.9005, 0.8347], ["O", 0.2743, 0.5348, 0.7956], ["O", 0.3635, 0.0645, 0.7055], ["O", 0.6152, 0.217, 0.6974], ["Al", 0.7302, 0.2319, 0.8473], ["O", 0.766, 0.0041, 0.8055], ["O", 0.811, 0.8243, 0.6941], ["Sc", 0.772, 0.7298, 0.7338], ["O", 0.579, 0.0695, 0.7485], ["O", 0.4157, 0.7804, 0.7552], ["O", 0.8578, 0.2131, 0.654], ["Al", 0.1649, 0.841, 0.8289], ["Al", 0.331, 0.664, 0.7203], ["O", 0.3912, 0.022, 0.9079], ["O", 0.5005, 0.5158, 0.653], ["Al", 0.4987, 0.4295, 0.727], ["Al", 0.3063, 0.5627, 0.8892], ["O", 0.0957, 0.9197, 0.699], ["Sc", 0.6287, 0.934, 0.7367], ["O", 0.0366, 0.2883, 0.7654], ["O", 0.8483, 0.1985, 0.9637], ["O", 0.4384, 0.5424, 0.7377], ["Sc", 0.3869, 0.122, 0.8713], ["O", 0.1379, 0.2503, 0.8294], ["O", 0.7571, 0.258, 0.8093], ["O", 0.2568, 0.5237, 0.6931], ["O", 0.1339, 0.291, 0.9584], ["O", 0.588, 0.859, 0.9112], ["Al", 0.1912, 0.6888, 0.6649], ["Al", 0.0772, 0.4587, 0.7697], ["Sc", 0.4638, 0.6343, 0.7752], ["Sc", 0.0471, 0.2449, 0.8722], ["O", 0.2379, 0.755, 0.7005], ["O", 0.474, 0.5787, 0.8957], ["O", 0.8823, 0.5574, 0.9082], ["O", 0.3536, 0.1488, 0.958], ["Al", 0.6474, 0.4998, 0.6666], ["Al", 0.3412, 0.4441, 0.6745], ["O", 0.3232, 0.728, 0.8928], ["Sc", 0.8698, 0.6009, 0.8607], ["O", 0.5383, 0.308, 0.7433]]}, "structure_after_r2scan": {"lattice_angstrom": [[9.567, 5.524, 0.0], [-9.567, 5.524, 0.0], [0.0, 0.0, 45.828]], "sites_fractional": [["Ga", 0.0039, 0.502, 0.6135], ["Ga", 0.1605, 0.8334, 0.6106], ["Ga", 0.9911, 0.0034, 0.6119], ["Ga", 0.1671, 0.3354, 0.6131], ["Ga", 0.3339, 0.6755, 0.6097], ["Ga", 0.3269, 0.1657, 0.6142], ["Ga", 0.4951, 0.5034, 0.612], ["Ga", 0.6646, 0.8387, 0.6101], ["Ga", 0.4964, 0.0028, 0.6119], ["Ga", 0.6583, 0.334, 0.6123], ["Ga", 0.8263, 0.6606, 0.6106], ["Ga", 0.8331, 0.176, 0.6142], ["N", 0.1639, 0.6685, 0.5969], ["N", 0.3293, 0.0007, 0.5984], ["N", 0.1623, 0.166, 0.599], ["N", 0.3314, 0.5053, 0.5985], ["N", 0.5001, 0.8403, 0.5966], ["N", 0.492, 0.335, 0.5981], ["N", 0.6628, 0.6688, 0.598], ["N", 0.8295, 0.0083, 0.5979], ["N", 0.664, 0.1703, 0.5991], ["N", 0.8325, 0.4961, 0.5989], ["N", 0.9917, 0.8344, 0.5985], ["N", 0.0016, 0.3359, 0.5987], ["Ga", 0.1658, 0.6663, 0.555], ["Ga", 0.3332, 0.0005, 0.5558], ["Ga", 0.1667, 0.1667, 0.5561], ["Ga", 0.3329, 0.5003, 0.5556], ["Ga", 0.5001, 0.8347, 0.5547], ["Ga", 0.4985, 0.3331, 0.5558], ["Ga", 0.6658, 0.6667, 0.5553], ["Ga", 0.8333, 0.002, 0.5555], ["Ga", 0.6669, 0.1672, 0.5561], ["Ga", 0.8337, 0.4987, 0.5559], ["Ga", 0.9989, 0.8338, 0.5556], ["Ga", 0.0003, 0.3336, 0.5562], ["N", 0.0, 0.5, 0.5416], ["N", 0.1667, 0.8333, 0.5416], ["N", 0.0, 0.0, 0.5416], ["N", 0.1667, 0.3333, 0.5416], ["N", 0.3333, 0.6667, 0.5416], ["N", 0.3333, 0.1667, 0.5416], ["N", 0.5, 0.5, 0.5416], ["N", 0.6667, 0.8333, 0.5416], ["N", 0.5, 0.0, 0.5416], ["N", 0.6667, 0.3333, 0.5416], ["N", 0.8333, 0.6667, 0.5416], ["N", 0.8333, 0.1667, 0.5416], ["Ga", 0.0, 0.5, 0.4989], ["Ga", 0.1667, 0.8333, 0.4989], ["Ga", 0.0, 0.0, 0.4989], ["Ga", 0.1667, 0.3333, 0.4989], ["Ga", 0.3333, 0.6667, 0.4989], ["Ga", 0.3333, 0.1667, 0.4989], ["Ga", 0.5, 0.5, 0.4989], ["Ga", 0.6667, 0.8333, 0.4989], ["Ga", 0.5, 0.0, 0.4989], ["Ga", 0.6667, 0.3333, 0.4989], ["Ga", 0.8333, 0.6667, 0.4989], ["Ga", 0.8333, 0.1667, 0.4989], ["N", 0.1667, 0.6667, 0.4849], ["N", 0.3333, 1.0, 0.4849], ["N", 0.1667, 0.1667, 0.4849], ["N", 0.3333, 0.5, 0.4849], ["N", 0.5, 0.8333, 0.4849], ["N", 0.5, 0.3333, 0.4849], ["N", 0.6667, 0.6667, 0.4849], ["N", 0.8333, 1.0, 0.4849], ["N", 0.6667, 0.1667, 0.4849], ["N", 0.8333, 0.5, 0.4849], ["N", 0.0, 0.8333, 0.4849], ["N", 1.0, 0.3333, 0.4849], ["Ga", 0.1667, 0.6667, 0.4422], ["Ga", 0.3333, 1.0, 0.4422], ["Ga", 0.1667, 0.1667, 0.4422], ["Ga", 0.3333, 0.5, 0.4422], ["Ga", 0.5, 0.8333, 0.4422], ["Ga", 0.5, 0.3333, 0.4422], ["Ga", 0.6667, 0.6667, 0.4422], ["Ga", 0.8333, 1.0, 0.4422], ["Ga", 0.6667, 0.1667, 0.4422], ["Ga", 0.8333, 0.5, 0.4422], ["Ga", 0.0, 0.8333, 0.4422], ["Ga", 1.0, 0.3333, 0.4422], ["N", 0.0, 0.5, 0.4283], ["N", 0.1667, 0.8333, 0.4283], ["N", 0.0, 0.0, 0.4283], ["N", 0.1667, 0.3333, 0.4283], ["N", 0.3333, 0.6667, 0.4283], ["N", 0.3333, 0.1667, 0.4283], ["N", 0.5, 0.5, 0.4283], ["N", 0.6667, 0.8333, 0.4283], ["N", 0.5, 0.0, 0.4283], ["N", 0.6667, 0.3333, 0.4283], ["N", 0.8333, 0.6667, 0.4283], ["N", 0.8333, 0.1667, 0.4283], ["Ga", 0.0, 0.5, 0.3855], ["Ga", 0.1667, 0.8333, 0.3855], ["Ga", 0.0, 0.0, 0.3855], ["Ga", 0.1667, 0.3333, 0.3855], ["Ga", 0.3333, 0.6667, 0.3855], ["Ga", 0.3333, 0.1667, 0.3855], ["Ga", 0.5, 0.5, 0.3855], ["Ga", 0.6667, 0.8333, 0.3855], ["Ga", 0.5, 0.0, 0.3855], ["Ga", 0.6667, 0.3333, 0.3855], ["Ga", 0.8333, 0.6667, 0.3855], ["Ga", 0.8333, 0.1667, 0.3855], ["N", 0.1667, 0.6667, 0.3716], ["N", 0.3333, 1.0, 0.3716], ["N", 0.1667, 0.1667, 0.3716], ["N", 0.3333, 0.5, 0.3716], ["N", 0.5, 0.8333, 0.3716], ["N", 0.5, 0.3333, 0.3716], ["N", 0.6667, 0.6667, 0.3716], ["N", 0.8333, 1.0, 0.3716], ["N", 0.6667, 0.1667, 0.3716], ["N", 0.8333, 0.5, 0.3716], ["N", 0.0, 0.8333, 0.3716], ["N", 1.0, 0.3333, 0.3716], ["H", 0.3333, 1.0, 0.3493], ["H", 0.1667, 0.1667, 0.3493], ["H", 0.3333, 0.5, 0.3493], ["H", 0.5, 0.8333, 0.3493], ["H", 0.6667, 0.6667, 0.3493], ["H", 0.6667, 0.1667, 0.3493], ["H", 0.8333, 0.5, 0.3493], ["H", 0.0, 0.8333, 0.3493], ["H", 1.0, 0.3333, 0.3493], ["Ga", 0.0054, 0.5021, 0.9973], ["Ga", 0.1701, 0.8319, 0.999], ["Ga", 0.9989, 0.9954, 0.0021], ["Ga", 0.1679, 0.3285, 0.9981], ["Ga", 0.3376, 0.6661, 0.9981], ["Ga", 0.3366, 0.1608, 0.9995], ["Ga", 0.5006, 0.4942, 0.9984], ["Ga", 0.6702, 0.8292, 0.0032], ["Ga", 0.5078, 0.9968, 0.0008], ["Ga", 0.6663, 0.3287, 0.0019], ["Ga", 0.8378, 0.665, 0.9995], ["Ga", 0.8409, 0.1688, 0.003], ["N", 0.1701, 0.6659, 0.013], ["N", 0.3389, 0.9962, 0.0133], ["N", 0.1697, 0.1626, 0.0131], ["N", 0.334, 0.4962, 0.0123], ["N", 0.5039, 0.8308, 0.0151], ["N", 0.4993, 0.3273, 0.0148], ["N", 0.6693, 0.6601, 0.014], ["N", 0.8353, 0.9992, 0.0157], ["N", 0.67, 0.1647, 0.0154], ["N", 0.8362, 0.4977, 0.0126], ["N", 0.003, 0.8308, 0.0145], ["N", 0.0084, 0.339, 0.014], ["Ga", 0.1673, 0.6664, 0.0556], ["Ga", 0.3339, 0.9994, 0.0562], ["Ga", 0.1677, 0.167, 0.0562], ["Ga", 0.3333, 0.4996, 0.0554], ["Ga", 0.4997, 0.8328, 0.057], ["Ga", 0.4994, 0.3327, 0.0567], ["Ga", 0.6668, 0.6646, 0.0565], ["Ga", 0.8334, 0.0, 0.0576], ["Ga", 0.6665, 0.1661, 0.0573], ["Ga", 0.8345, 0.5001, 0.056], ["Ga", 0.0005, 0.8327, 0.0567], ["Ga", 0.0024, 0.3358, 0.0563], ["N", 0.0, 0.5, 0.0706], ["N", 0.1667, 0.8333, 0.0706], ["N", 0.0, 0.0, 0.0706], ["N", 0.1667, 0.3333, 0.0706], ["N", 0.3333, 0.6667, 0.0706], ["N", 0.3333, 0.1667, 0.0706], ["N", 0.5, 0.5, 0.0706], ["N", 0.6667, 0.8333, 0.0706], ["N", 0.5, 0.0, 0.0706], ["N", 0.6667, 0.3333, 0.0706], ["N", 0.8333, 0.6667, 0.0706], ["N", 0.8333, 0.1667, 0.0706], ["Ga", 0.0, 0.5, 0.1133], ["Ga", 0.1667, 0.8333, 0.1133], ["Ga", 0.0, 0.0, 0.1133], ["Ga", 0.1667, 0.3333, 0.1133], ["Ga", 0.3333, 0.6667, 0.1133], ["Ga", 0.3333, 0.1667, 0.1133], ["Ga", 0.5, 0.5, 0.1133], ["Ga", 0.6667, 0.8333, 0.1133], ["Ga", 0.5, 0.0, 0.1133], ["Ga", 0.6667, 0.3333, 0.1133], ["Ga", 0.8333, 0.6667, 0.1133], ["Ga", 0.8333, 0.1667, 0.1133], ["N", 0.1667, 0.6667, 0.1273], ["N", 0.3333, 1.0, 0.1273], ["N", 0.1667, 0.1667, 0.1273], ["N", 0.3333, 0.5, 0.1273], ["N", 0.5, 0.8333, 0.1273], ["N", 0.5, 0.3333, 0.1273], ["N", 0.6667, 0.6667, 0.1273], ["N", 0.8333, 1.0, 0.1273], ["N", 0.6667, 0.1667, 0.1273], ["N", 0.8333, 0.5, 0.1273], ["N", 0.0, 0.8333, 0.1273], ["N", 1.0, 0.3333, 0.1273], ["Ga", 0.1667, 0.6667, 0.17], ["Ga", 0.3333, 1.0, 0.17], ["Ga", 0.1667, 0.1667, 0.17], ["Ga", 0.3333, 0.5, 0.17], ["Ga", 0.5, 0.8333, 0.17], ["Ga", 0.5, 0.3333, 0.17], ["Ga", 0.6667, 0.6667, 0.17], ["Ga", 0.8333, 1.0, 0.17], ["Ga", 0.6667, 0.1667, 0.17], ["Ga", 0.8333, 0.5, 0.17], ["Ga", 0.0, 0.8333, 0.17], ["Ga", 1.0, 0.3333, 0.17], ["N", 0.0, 0.5, 0.184], ["N", 0.1667, 0.8333, 0.184], ["N", 0.0, 0.0, 0.184], ["N", 0.1667, 0.3333, 0.184], ["N", 0.3333, 0.6667, 0.184], ["N", 0.3333, 0.1667, 0.184], ["N", 0.5, 0.5, 0.184], ["N", 0.6667, 0.8333, 0.184], ["N", 0.5, 0.0, 0.184], ["N", 0.6667, 0.3333, 0.184], ["N", 0.8333, 0.6667, 0.184], ["N", 0.8333, 0.1667, 0.184], ["Ga", 0.0, 0.5, 0.2267], ["Ga", 0.1667, 0.8333, 0.2267], ["Ga", 0.0, 0.0, 0.2267], ["Ga", 0.1667, 0.3333, 0.2267], ["Ga", 0.3333, 0.6667, 0.2267], ["Ga", 0.3333, 0.1667, 0.2267], ["Ga", 0.5, 0.5, 0.2267], ["Ga", 0.6667, 0.8333, 0.2267], ["Ga", 0.5, 0.0, 0.2267], ["Ga", 0.6667, 0.3333, 0.2267], ["Ga", 0.8333, 0.6667, 0.2267], ["Ga", 0.8333, 0.1667, 0.2267], ["N", 0.1667, 0.6667, 0.2407], ["N", 0.3333, 1.0, 0.2407], ["N", 0.1667, 0.1667, 0.2407], ["N", 0.3333, 0.5, 0.2407], ["N", 0.5, 0.8333, 0.2407], ["N", 0.5, 0.3333, 0.2407], ["N", 0.6667, 0.6667, 0.2407], ["N", 0.8333, 1.0, 0.2407], ["N", 0.6667, 0.1667, 0.2407], ["N", 0.8333, 0.5, 0.2407], ["N", 0.0, 0.8333, 0.2407], ["N", 1.0, 0.3333, 0.2407], ["H", 0.3333, 1.0, 0.2629], ["H", 0.1667, 0.1667, 0.2629], ["H", 0.3333, 0.5, 0.2629], ["H", 0.5, 0.8333, 0.2629], ["H", 0.6667, 0.6667, 0.2629], ["H", 0.6667, 0.1667, 0.2629], ["H", 0.8333, 0.5, 0.2629], ["H", 0.0, 0.8333, 0.2629], ["H", 1.0, 0.3333, 0.2629], ["O", 0.0033, 0.0442, 0.7923], ["Al", 0.5319, 0.8304, 0.9471], ["Al", 0.8515, 0.4256, 0.8003], ["O", 0.0515, 0.2013, 0.7043], ["O", 0.818, 0.825, 0.9081], ["O", 0.373, 0.3324, 0.6989], ["O", 0.6514, 0.8627, 0.6496], ["O", 0.3751, 0.6996, 0.9599], ["O", 0.1926, 0.3389, 0.6527], ["O", 0.0988, 0.7931, 0.9076], ["O", 0.4858, 0.7925, 0.7027], ["O", 0.9317, 0.9937, 0.8519], ["O", 0.2845, 0.5331, 0.8498], ["O", 0.088, 0.6164, 0.8552], ["O", 0.7725, 0.2545, 0.9162], ["O", 0.9271, 0.8343, 0.759], ["Sc", 0.0179, 0.9221, 0.8848], ["O", 0.7477, 0.3781, 0.8649], ["O", 0.5631, 0.3549, 0.9091], ["Al", 0.7588, 0.1977, 0.6867], ["Sc", 0.4946, 0.9067, 0.8788], ["O", 0.9468, 0.9779, 0.6519], ["O", 0.7173, 0.5528, 0.7605], ["Al", 0.185, 0.7493, 0.8809], ["O", 0.139, 0.4156, 0.8992], ["Al", 0.9953, 0.666, 0.9374], ["Al", 0.4731, 0.1511, 0.6704], ["O", 0.152, 0.1055, 0.7433], ["O", 0.0097, 0.5231, 0.9563], ["O", 0.7198, 0.026, 0.6946], ["O", 0.1208, 0.7928, 0.6496], ["Al", 0.0141, 0.1522, 0.7425], ["O", 0.665, 0.5106, 0.7052], ["Al", 0.7037, 0.5978, 0.7983], ["O", 0.4193, 0.3371, 0.8578], ["O", 0.8772, 0.2135, 0.8521], ["Al", 0.2175, 0.8906, 0.715], ["Al", 0.5037, 0.1403, 0.7302], ["O", 0.2934, 0.8929, 0.8565], ["O", 0.0593, 0.5199, 0.6526], ["Al", 0.7958, 0.944, 0.6747], ["O", 0.3237, 0.1419, 0.6538], ["O", 0.5577, 0.9985, 0.9603], ["O", 0.5607, 0.0964, 0.8601], ["Al", 0.1748, 0.5722, 0.8264], ["O", 0.9622, 0.983, 0.9621], ["Sc", 0.3356, 0.4106, 0.827], ["O", 0.6128, 0.3301, 0.6519], ["Al", 0.2494, 0.7567, 0.7681], ["O", 0.7733, 0.7743, 0.8097], ["Sc", 0.0476, 0.3637, 0.6821], ["O", 0.9734, 0.155, 0.9119], ["Al", 0.644, 0.7437, 0.8902], ["O", 0.5006, 0.4551, 0.9604], ["O", 0.35, 0.7305, 0.6488], ["O", 0.808, 0.5411, 0.8163], ["O", 0.6573, 0.7805, 0.7603], ["Al", 0.0994, 0.964, 0.7697], ["O", 0.1689, 0.9706, 0.8062], ["Al", 0.7403, 0.3826, 0.9032], ["O", 0.8007, 0.6286, 0.6507], ["O", 0.2048, 0.8789, 0.7532], ["Al", 0.0671, 0.1269, 0.939], ["O", 0.5183, 0.5247, 0.8032], ["Al", 0.4995, 0.3117, 0.9463], ["Al", 0.689, 0.168, 0.9482], ["O", 0.1453, 0.0488, 0.9193], ["O", 0.6356, 0.2869, 0.9616], ["O", 0.6749, 0.8158, 0.9626], ["Al", 0.0895, 0.0594, 0.8276], ["Sc", 0.922, 0.1945, 0.8072], ["O", 0.0101, 0.7957, 0.8509], ["Al", 0.8259, 0.9115, 0.7795], ["O", 0.16, 0.8374, 0.9591], ["O", 0.2025, 0.7318, 0.8052], ["O", 0.169, 0.5961, 0.7467], ["O", 0.0175, 0.4417, 0.809], ["Al", 0.5073, 0.8612, 0.6679], ["O", 0.502, 0.0146, 0.6537], ["Al", 0.2495, 0.982, 0.9341], ["Sc", 0.9575, 0.8142, 0.6693], ["Sc", 0.1937, 0.1355, 0.6991], ["O", 0.6915, 0.6124, 0.8719], ["O", 0.1863, 0.0701, 0.8608], ["O", 0.8662, 0.6959, 0.9585], ["Sc", 0.7584, 0.4105, 0.7345], ["O", 0.6228, 0.8309, 0.8587], ["Sc", 0.9947, 0.3396, 0.9332], ["Al", 0.5339, 0.4624, 0.8825], ["O", 0.8818, 0.3507, 0.7049], ["Al", 0.8252, 0.8258, 0.9461], ["O", 0.8401, 0.0212, 0.7472], ["O", 0.8992, 0.4449, 0.7633], ["Al", 0.7633, 0.8927, 0.8347], ["O", 0.2623, 0.5258, 0.7945], ["O", 0.3592, 0.0589, 0.7059], ["O", 0.611, 0.2077, 0.6976], ["Al", 0.7242, 0.2256, 0.8474], ["O", 0.7606, 0.9968, 0.8059], ["O", 0.8037, 0.8133, 0.6946], ["Sc", 0.7631, 0.7182, 0.7346], ["O", 0.5767, 0.0642, 0.7491], ["O", 0.4093, 0.7745, 0.7551], ["O", 0.8554, 0.2163, 0.6538], ["Al", 0.1611, 0.8372, 0.8289], ["Al", 0.3217, 0.6648, 0.72], ["O", 0.3842, 0.0227, 0.9082], ["O", 0.4989, 0.5121, 0.6537], ["Al", 0.4997, 0.4218, 0.7273], ["Al", 0.3022, 0.5569, 0.8886], ["O", 0.0906, 0.917, 0.6996], ["Sc", 0.6259, 0.9296, 0.7368], ["O", 0.0333, 0.2831, 0.7663], ["O", 0.8451, 0.1992, 0.964], ["O", 0.444, 0.5363, 0.738], ["Sc", 0.3824, 0.1142, 0.8709], ["O", 0.1317, 0.2439, 0.8301], ["O", 0.7504, 0.252, 0.8095], ["O", 0.2552, 0.52, 0.6941], ["O", 0.1281, 0.2868, 0.9586], ["O", 0.5844, 0.854, 0.9111], ["Al", 0.1857, 0.688, 0.6645], ["Al", 0.0842, 0.4563, 0.7713], ["Sc", 0.4577, 0.6277, 0.7748], ["Sc", 0.0379, 0.2328, 0.8723], ["O", 0.2274, 0.7496, 0.7005], ["O", 0.4695, 0.573, 0.8958], ["O", 0.8784, 0.5518, 0.9084], ["O", 0.3489, 0.1485, 0.9582], ["Al", 0.6459, 0.4949, 0.667], ["Al", 0.3398, 0.4407, 0.6754], ["O", 0.3185, 0.7219, 0.8932], ["Sc", 0.8663, 0.5939, 0.8605], ["O", 0.5352, 0.2991, 0.7438]]}, "definitions": "The barrier for holes is the channel's valence edge less the insulator's, and that for electrons is the insulator's conduction edge less the channel's. By our own rule, the glass's valence edge passes over one filled level for every 20 anions, which in oxides usually puts it 0.2 to 0.7 eV under the highest, and with nitrogen can put it further. Its conduction edge passes over up to as many empty levels that are spread over fewer than ten atoms.", "run_times": ["r²SCAN and HSE06 on the channel's crystal (4 atoms): 11 s on 16 vCPUs (Intel Xeon).", "melt, quench and vibrations of the glass with PET-MAD, 6 runs (115 atoms): 1,125 to 2,298 s each on 4 vCPUs (AMD EPYC, Intel Xeon).", "r²SCAN relaxation of the glass in the DFT code, 6 runs (115 atoms): 76 to 217 s each on 16 vCPUs (AMD EPYC, Intel Xeon).", "levels of the glass in the DFT code, once with HSE06 and twice with dielectric-dependent PBE0, 6 runs (115 atoms): 185 to 466 s each on 16 vCPUs (AMD EPYC, Intel Xeon).", "melt and quench of the insulator on the channel with PET-MAD, 10 runs (302 atoms): 669 to 1,725 s each on 16 vCPUs (AMD EPYC, Intel Xeon).", "r²SCAN relaxation of the stack in the DFT code, 10 runs (392 atoms): 335 to 822 s each on 16 vCPUs (AMD EPYC, Intel Xeon)."]}